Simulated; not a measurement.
{"formula": "BaCo(AsO4)2", "space_group": "R-3", "property": "effective masses", "method": {"name": "r²SCAN+U without spin–orbit coupling or phonons, as the bare bands' conductivity masses, averaged over each edge's carriers at 300 K", "program": "The DFT code and BoltzTraP2 26.3.1"}, "notes": ["A carrier's mass is the harmonic mean over directions.", "The distance to the next band is the least at one k-point, among the states within 0.1 eV of the edge.", "The masses are averaged over magnetic domains.", "The moments are held in their order, which a real crystal may have lost at 300 K. Another order, even of nearly the same energy, can halve or double a heavy mass.", "Values are capped at 50 mₑ. A heavier mass is only rough, and the interpolation's noise can make it far too light.", "These masses can depend strongly on the U, and with the same U two codes differed by a quarter in one of our tests. Real carriers in such a crystal may hop as small polarons, which are left out.", "The remaining notes are on the crystal's structure and ground state.", "In our tests on oxides, the gap in r²SCAN with a U missed measured ones by 0.5 eV on average, and was about as often too wide as too narrow.", "r²SCAN+U can choose the wrong magnetic order, or give one to a crystal that really has none."], "caution": "Some of these results are doubtful; see the notes after them.", "values": {"electron_mass_mₑ": 12, "electron_masses_by_direction_mₑ": {"in the ab plane": 8.0, "along c": "over 50"}, "electron_density_of_states_mass_mₑ": 9.2, "effective_density_of_conduction_states_at_300_K_per_cm3": 7e+20, "distance_to_the_next_conduction_band_of_its_spin_eV": 0.24, "hole_mass_mₑ": 13, "hole_masses_by_direction_mₑ": {"in the ab plane": 9.3, "along c": 48}, "hole_density_of_states_mass_mₑ": 16, "effective_density_of_valence_states_at_300_K_per_cm3": 1.6e+21, "distance_to_the_next_valence_band_of_its_spin_eV": 0.0}, "structure": {"cell": {"a": 4.839, "c": 23.159}, "sites": [["Ba", "3a", 0, 0, 0], ["Co", "3b", 0, 0, 0.5], ["As", "6c", 0, 0, 0.2324], ["O", "6c", 0, 0, 0.3046], ["O", "18f", 0.0044, 0.3143, 0.4529]], "relaxed_in": "r²SCAN+U (U = 2.3 eV on Co)", "starting_structure": "a calculated one from the Alexandria database"}, "ground_state": {"method": "r²SCAN+U", "program": "dft", "energy_above_hull_meV_per_atom": 89, "magnetic_order": "antiferromagnetic"}, "notes_on_the_results": {"notes": ["Electrons: 7.97 mₑ in the ab plane and 420 along c, with a harmonic mean of 11.8. Their density-of-states mass, with all bands and valleys, is 9.23 mₑ. At the edge's own wavevector, the next band of its spin lies 0.38 eV higher. Among the states within 0.1 eV of the edge, that vertical distance falls to about 0.24 eV.", "The gap of these bands, 1.56 eV, is well under HSE06's, 2.77, but HSE06 can overstate the gaps of such compounds, so either may be the nearer.", "The magnetic cell is twice as large as the crystal's primitive cell. That folds the bands, so the next band can be the same one, brought from another wavevector.", "A check of the slopes at some points suggests that the interpolation makes the holes about 11% too heavy."], "on_the_method": {"known_error": "We have no test on magnets or on bands as narrow as its electrons' and holes', whose masses depend strongly on the functional and the U, and whose real carriers often hop as small polarons."}}, "run_times": {"this_property": ["r²SCAN+U single point with band energies, 5 runs (24 atoms, 128 k-points, spin-polarised): from 50 s (bands at 115 k-points) to 2.3 min (bands at 320 k-points) on 16 vCPUs (AMD EPYC), summing to 7.2 min.", "BoltzTraP2, band interpolation and Boltzmann transport (24 atoms, 22 bands, 473 irreducible k-points): 12 s on 4 vCPUs (Intel Xeon).", "Together these used 1.9 vCPU-hours."]}}